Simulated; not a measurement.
{"material": "amorphous Hf₅₃Ta₂₆Si₁₂Ti₉ oxide", "family": "amorphous high-κ oxides", "design": {"base": "Hf", "second": "Si", "second_percent": 12, "third": "Ta", "third_percent": 26, "fourth": "Ti", "fourth_percent": 9, "nitrogen": 0}, "nominal_atomic_percent": {"Hf": 16.93, "O": 68.05, "Si": 3.83, "Ta": 8.31, "Ti": 2.88}, "method": "One cell of this glass, which learned potentials quenched from the melt and DFT then relaxed. One cell's values scatter about the glass's. Springs kept the hot anions from pairing. So fast a quench leaves more disorder than a real glass has, and the composition may really crystallise or unmix. VASP then calculated the cells in r²SCAN+rVV10 at one k-point, without spin. A cell counts as relaxed if no force is over 0.15 eV/Å. A learned potential proposes how the ions follow a strain or a field, and directions in which it slides are pinned. That can leave one cell's modulus a fifth too high. The moduli are Voigt's averages, an upper bound. Neighbours are counted within 1.32 times the cation's usual distance to its three nearest anions, and their means are over the cations. The mean bond length averages each kind of bond's median. The formation energy is from the elements' crystals and molecules, whose runs had their own cutoff and k-meshes, with no correction. The electrons' responses are plain r²SCAN's. The spectrum is of independent electrons on a finer mesh, with the empty bands raised by HSE06's shift. Tauc's line is fitted where α is 30,000 to 200,000 per cm, and no gap is given where it ends well below the cells' lowest transitions. The index is at 633 nm, from ε∞ in a finite field, with that spectrum's dispersion.", "check_against_measurements": {"summary": "Against measurements on dense films and bulk glasses of oxides and oxynitrides, this method's mean error, and its root-mean-square error in a change, were: density 1% low and 5% (45 cases); Young's modulus 18% low and 21% (29 cases); index 1% high and 3% (34 cases); dielectric constant κ 3% low and 37% (76 cases); Tauc gap 13% low and 23% (31 cases, and 1 with no value). Over amorphous materials of all sorts, they were 1% high and 2% for 50 bond lengths, and 1% high and 13% for 53 coordination numbers. No formation energy or thermal conductivity was compared.", "properties": {"density": {"bar": "met", "least_change_taken_as_resolved": "12%"}, "Young's modulus": {"bar": "missed, with an error in a change of 21% (23% among films), against a bar of 11% and 64% for predicting no change", "least_change_taken_as_resolved": "26%"}, "refractive index": {"bar": "missed, with an error in a change of 4.1% among films, against a bar of 3.5% and 19% for predicting no change", "least_change_taken_as_resolved": "7%"}, "dielectric constant κ": {"bar": "missed, with an error in a change of 37% (45% among films), against a bar of 15% and 90% for predicting no change", "least_change_taken_as_resolved": "57%"}, "Tauc gap": {"bar": "missed, with an error in a change of 23%, against a bar of 9% and 39% for predicting no change", "least_change_taken_as_resolved": "26%"}, "mean bond length": {"bar": "missed, with an error in a change of 2.7% among films, against a bar of 2% and 22% for predicting no change", "least_change_taken_as_resolved": "4%"}, "mean coordination number": {"bar": "missed, with an error in a change of 13% (15% among films), against a bar of 10% and 69% for predicting no change", "least_change_taken_as_resolved": "17%"}}}, "atoms_in_the_cell": {"Hf": 17, "O": 68, "Si": 4, "Ta": 8, "Ti": 3}, "density_g_per_cm3": 7.655, "youngs_modulus_gpa": 109.905, "mean_coordination": 5.75, "mean_bond_length_angstrom": 2.003, "formation_energy_ev_per_atom": -3.389, "static_dielectric_constant": 14.888, "refractive_index": 2.04, "tauc_gap_ev": 4.858, "bulk_modulus_gpa": 94.469, "shear_modulus_gpa": 42.074, "electronic_dielectric_constant": 4.029, "hse06_gap_between_levels_at_gamma_ev": 4.769, "failures": [], "structure_from_the_learned_potential": {"cubic_cell_side_angstrom": 10.83, "positions_angstrom": {"Hf": [[3.717, 10.634, 0.827], [7.012, 10.536, 0.09], [2.895, 7.413, 4.026], [4.72, 7.604, 1.344], [10.456, 5.093, 0.669], [8.028, 7.219, 9.741], [7.713, 0.665, 7.048], [0.223, 7.733, 8.148], [9.796, 8.594, 2.9], [4.85, 0.135, 8.429], [2.482, 4.726, 2.071], [3.499, 2.89, 6.588], [7.54, 5.502, 2.064], [2.406, 2.63, 9.949], [4.408, 10.301, 5.091], [8.752, 6.811, 6.006], [10.539, 1.193, 4.397]], "O": [[0.832, 1.457, 9.002], [9.244, 1.546, 2.733], [6.576, 6.309, 5.953], [9.061, 0.638, 10.691], [1.708, 8.96, 7.291], [2.878, 8.736, 1.069], [3.645, 1.725, 8.225], [6.857, 10.748, 8.783], [7.059, 1.176, 1.58], [10.335, 8.232, 6.237], [8.401, 0.555, 5.078], [0.424, 4.406, 2.469], [4.245, 3.075, 10.778], [3.683, 0.451, 2.762], [1.995, 5.547, 3.981], [6.375, 7.286, 8.346], [6.021, 10.712, 3.823], [0.722, 7.712, 3.858], [3.495, 1.468, 5.05], [3.771, 6.372, 10.766], [1.638, 4.126, 0.24], [10.822, 9.076, 1.301], [0.672, 0.342, 5.992], [8.244, 4.878, 6.829], [7.507, 5.066, 4.041], [5.593, 9.473, 1.164], [8.451, 5.721, 0.164], [0.024, 4.125, 8.042], [9.327, 10.376, 7.685], [9.053, 7.119, 8.006], [2.571, 9.387, 4.806], [1.834, 3.797, 6.077], [5.158, 0.559, 10.44], [3.623, 9.653, 9.411], [4.166, 9.414, 7.084], [10.014, 2.764, 5.603], [5.986, 4.563, 1.252], [2.015, 7.804, 9.361], [7.439, 2.666, 6.608], [3.967, 6.937, 5.564], [8.123, 8.922, 10.569], [1.341, 1.611, 3.451], [3.792, 6.291, 2.534], [2.355, 1.049, 0.306], [10.604, 6.841, 10.143], [8.259, 7.984, 4.387], [10.004, 3.251, 10.679], [4.992, 4.052, 6.054], [5.648, 0.577, 6.53], [5.72, 4.569, 9.342], [8.034, 9.717, 2.586], [9.007, 1.881, 8.29], [4.604, 8.613, 3.453], [10.081, 5.615, 5.183], [6.131, 7.051, 10.745], [2.703, 4.106, 8.33], [1.274, 6.497, 1.328], [10.552, 10.03, 4.025], [3.351, 3.161, 2.901], [6.513, 7.245, 2.468], [3.919, 7.182, 8.033], [1.225, 6.226, 7.31], [6.083, 8.894, 5.513], [9.597, 6.511, 2.402], [6.687, 2.683, 4.151], [7.148, 2.826, 10.557], [8.745, 3.911, 1.931], [0.159, 9.432, 9.585]], "Si": [[2.936, 1.714, 3.46], [1.452, 4.662, 7.414], [5.739, 3.652, 10.757], [3.028, 8.633, 8.24]], "Ta": [[6.789, 4.198, 5.534], [6.661, 8.785, 3.587], [10.245, 0.288, 9.158], [7.434, 1.146, 3.488], [8.687, 2.39, 0.831], [9.372, 3.353, 7.182], [1.147, 8.039, 0.261], [4.993, 6.287, 9.39]], "Ti": [[0.187, 5.853, 3.692], [5.348, 7.499, 6.556], [0.816, 9.471, 5.556]]}}, "structure_relaxed_by_dft": {"cubic_cell_side_angstrom": 10.812, "positions_angstrom": {"Hf": [[3.717, 10.603, 0.824], [7.007, 10.519, 0.104], [2.871, 7.401, 4.014], [4.705, 7.574, 1.334], [10.442, 5.063, 0.655], [7.975, 7.197, 9.703], [7.712, 0.648, 7.039], [0.205, 7.732, 8.138], [9.784, 8.582, 2.904], [4.854, 0.136, 8.421], [2.502, 4.73, 2.029], [3.483, 2.879, 6.587], [7.559, 5.505, 2.078], [2.407, 2.613, 9.929], [4.39, 10.282, 5.076], [8.742, 6.798, 5.978], [10.52, 1.204, 4.395]], "O": [[0.845, 1.454, 8.974], [9.23, 1.563, 2.731], [6.552, 6.295, 5.915], [9.059, 0.627, 10.679], [1.692, 8.973, 7.295], [2.877, 8.704, 1.075], [3.639, 1.723, 8.228], [6.858, 10.728, 8.78], [7.05, 1.187, 1.584], [10.315, 8.217, 6.209], [8.406, 0.565, 5.072], [0.448, 4.389, 2.444], [4.234, 3.067, 10.775], [3.669, 0.435, 2.764], [2.002, 5.53, 3.959], [6.333, 7.252, 8.305], [6.004, 10.698, 3.819], [0.713, 7.687, 3.838], [3.493, 1.466, 5.045], [3.737, 6.304, 10.765], [1.63, 4.122, 0.218], [0.002, 9.073, 1.316], [0.664, 0.377, 6.002], [8.226, 4.878, 6.815], [7.543, 5.05, 4.045], [5.594, 9.454, 1.198], [8.423, 5.728, 0.155], [0.031, 4.132, 8.049], [9.314, 10.321, 7.67], [9.028, 7.109, 7.985], [2.551, 9.372, 4.807], [1.831, 3.801, 6.071], [5.161, 0.561, 10.435], [3.638, 9.629, 9.413], [4.147, 9.406, 7.075], [10.011, 2.787, 5.595], [5.993, 4.577, 1.246], [2.009, 7.8, 9.35], [7.433, 2.666, 6.614], [3.942, 6.927, 5.553], [8.1, 8.896, 10.542], [1.341, 1.618, 3.446], [3.798, 6.283, 2.543], [2.35, 1.039, 0.314], [10.595, 6.818, 10.124], [8.239, 7.977, 4.371], [9.991, 3.233, 10.629], [4.971, 4.043, 6.057], [5.647, 0.563, 6.524], [5.714, 4.539, 9.317], [8.027, 9.717, 2.568], [9.004, 1.848, 8.268], [4.582, 8.603, 3.457], [10.09, 5.616, 5.18], [6.075, 7.07, 10.682], [2.715, 4.12, 8.323], [1.268, 6.479, 1.344], [10.543, 10.024, 4.025], [3.358, 3.158, 2.883], [6.496, 7.225, 2.444], [3.884, 7.166, 8.012], [1.224, 6.236, 7.298], [6.064, 8.88, 5.494], [9.568, 6.505, 2.396], [6.659, 2.683, 4.159], [7.143, 2.807, 10.545], [8.785, 3.932, 1.901], [0.154, 9.408, 9.581]], "Si": [[2.938, 1.717, 3.452], [1.454, 4.671, 7.409], [5.735, 3.642, 10.747], [3.017, 8.625, 8.232]], "Ta": [[6.771, 4.198, 5.539], [6.637, 8.776, 3.559], [10.227, 0.289, 9.138], [7.415, 1.147, 3.491], [8.686, 2.381, 0.839], [9.36, 3.354, 7.181], [1.131, 8.02, 0.262], [4.938, 6.242, 9.361]], "Ti": [[0.197, 5.823, 3.673], [5.328, 7.485, 6.538], [0.81, 9.478, 5.568]]}}, "run_times": ["melt and quench on the learned potential PET-MAD-S 1.6 (with VASP's single points, to correct its pressure), 6 runs (100 to 101 atoms): 7,405 to 10,725 s each on 4 vCPUs (AMD EPYC).", "r²SCAN+rVV10 relaxation in VASP, 6 runs (100 to 101 atoms): 395 to 1,835 s each on 16 vCPUs (AMD EPYC).", "r²SCAN response to a field in VASP, 4 runs (100 atoms): 1,629 to 2,803 s each on 16 vCPUs (AMD EPYC).", "r²SCAN+rVV10 force constants in VASP, 4 runs (100 atoms): 763 to 1,117 s each on 16 vCPUs (AMD EPYC).", "r²SCAN+rVV10 elastic constants in VASP, 6 runs (100 to 101 atoms): 1,047 to 2,246 s each on 16 vCPUs (AMD EPYC).", "HSE06 levels in VASP, 4 runs (100 atoms): 137 to 278 s each on 16 vCPUs (AMD EPYC, Intel Xeon).", "r²SCAN optical spectrum in VASP, 4 runs (100 atoms): 725 to 1,131 s each on 16 vCPUs (AMD EPYC)."]}